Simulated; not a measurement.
{"formula": "YP5", "space_group": "P2_1/m", "property": "point defect", "of": {"defect": "P vacancy", "site": ["P", "4f", 0.2881, 0.5287, 0.4035]}, "method": {"name": "HSE06 supercell at one k-point, with the atoms held where r²SCAN left them after a search in PBEsol, and corrected for its size", "program": "VASP 6.6.1, with our DFT code for the band gap and the permittivities, and pydefect 0.10.1 for the correction", "known_error": "This sort of defect wasn't checked systematically, but donors' levels deeper than 0.1 eV were 0.3 eV from measured ones on average, and anion vacancies' 0.5 eV."}, "notes": ["A shallow level's depth isn't the hybrid's own, since the model takes its mass and permittivity from the study in r²SCAN."], "caution": "The crystal's structure or ground state is in some doubt; see the notes after the results.", "structure": {"cell": {"a": 4.97, "b": 9.419, "c": 5.367, "beta": 102.24}, "sites": [["Y", "2e", 0.003, 0.25, 0.3475], ["P", "2e", 0.2809, 0.25, 0.8936], ["P", "4f", 0.2881, 0.5287, 0.4035], ["P", "4f", 0.3847, 0.5919, 0.0456]], "relaxed_in": "r²SCAN", "starting_structure": "a calculated one from the Materials Project"}, "values": {"host_band_gap_eV": 0.71, "stable_charges": [1, 0], "transition_levels": [{"charges": "+1/0", "above_valence_band_eV": 0.67, "below_conduction_band_eV": 0.04, "kind": "shallow donor"}]}, "ground_state": {"method": "r²SCAN", "program": "our DFT code", "energy_above_hull_meV_per_atom": 0, "magnetic_order": "none"}, "notes_on_the_results": {"notes": ["Charges from +3 to −1 were calculated, in a supercell of 48 atoms whose images lie 10.2 Å apart. There, at one mean-value k-point, away from Γ, VASP relaxed 16 defect structures with PBEsol, and then, with r²SCAN, the best at each charge that the defect held. A relaxation stops, often at its first step in the second functional, once it is predicted to gain under 4 meV more in the first or 8 meV in the second, and that gain is counted. One that runs out of steps may have up to 50 meV left. The size correction (after Kumagai and Oba) uses a static permittivity of 12.4 to 14.7 by axis. Of three sites it is on the one that is lowest at a charge of +1, by 0.57 and 0.75 eV in PBEsol. Its other charges were started only there, and on another site its levels may differ.", "VASP then ran HSE06 on four of the defect's structures and on the perfect cell, with the atoms held. Those are the states that were stable in r²SCAN or might become so, and the hybrid hasn't tested any other charge. The valence-band top is the perfect cell's highest level, moved by r²SCAN's step from its k-point to the true top, and the gap of 0.7 eV is HSE06's by our DFT code.", "As the Fermi level rises through the gap, the defect's charge goes from +1 to 0. (+1/0) is shallow: no deeper state of its electron was found, and a hydrogen-like model with a calculated band mass of 0.49 free-electron masses binds it by roughly 0.038 eV. No negative state was found to be stable in the gap (though the crossing (+1/−1) lies only 0.22 eV inside the conduction band).", "Counting from the valence-band top, the study from r²SCAN's energies, in the same gap, has (+1/0) shallow, about 0.038 eV from the conduction-band bottom by a hydrogen-like model.", "At a charge of +1, its 2 nearest P (at first 2.16 to 2.21 Å away) move by up to 0.5 Å inwards.", "The remaining notes are on the crystal's structure and ground state.", "In r²SCAN, a gap as narrow as this crystal's is often half the real one, or less."]}, "run_times": {"this_property": ["Our DFT code, r²SCAN single point (12 atoms, 40 k-points): 6 s on 4 vCPUs (AMD EPYC).", "Our DFT code, HSE06 single point with band energies (12 atoms, 72 k-points, bands at 2 k-points): 1.7 min on 16 vCPUs (AMD EPYC).", "Our DFT code, r²SCAN single point with band energies (12 atoms, 90 k-points, bands at 4 k-points): 12 s on 4 vCPUs (AMD EPYC).", "Our DFT code, r²SCAN DFPT Γ-point phonons, permittivity and Born charges with their ground state (12 atoms, 108 k-points, further k-points of its own for the field's response): 1.8 min on 16 vCPUs (AMD EPYC).", "pydefect, finite-size charge corrections, 17 runs: 2 to 3 s each on 4 vCPUs, summing to 37 s.", "Its runs, timed or not, include those on the perfect crystal, and the semilocal search for the defect's structures."]}}